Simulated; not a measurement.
{"material": "amorphous Si₉₀Zr₁₀ oxynitride with 76% N", "nominal_atomic_percent": {"N": 44.97, "O": 14.2, "Si": 36.75, "Zr": 4.08}, "how_its_cells_were_made": "The learned potential PET-MAD-S 1.6 cooled 6 melts of about 98 atoms (starting temperature 3500 to 4200 K) at 76 to 91 K/ps, with its pressure corrected to DFT's, to 45% of their starting temperature, and then to 300 K in a few ps. VASP, in r²SCAN+rVV10 without spin, then relaxed each glass's atoms and volume at 0 K. Springs kept the hot anions from pairing. So fast a quench leaves more disorder than a real glass has, and the composition may really crystallise or unmix.", "cells": 6, "density": {"method": "The volume that VASP's r²SCAN+rVV10 gave after the learned potential's quench.", "known_error": "It was 4% from the measured density (root mean square) in 45 oxide glasses and dense films.", "g_per_cm3": 3.26}, "thermal_conductivity": {"method": "Calculated by the harmonic theory of Allen and Feldman, in r²SCAN+rVV10 without spin, by our plane-wave PAW DFT code. That relaxed each cell's atoms again at its volume, to 0.003 eV/Å, and found its force constants by perturbation theory, at 500 eV and Γ. They were interpolated to 4×4×4 wavevectors, with the long-ranged forces of the Born charges. A mode's diffusivity sums its couplings to the others by the heat flux, and we gave that sum's delta function a Gaussian's standard deviation of 1.7 to 1.8 meV, which is four spacings of the lower half of the modes. The modes have Bose–Einstein statistics, and the structure is frozen at every temperature. Anharmonicity, the long free paths of sound waves, any electrons' heat and a film's interfaces are left out.", "known_error": "It usually reads low, and it failed its check on films. For about 55 bulk oxide glasses at room temperature, it gave a median 0.8 of the measured value, and 0.65 to 1.1 for eight in ten. About a quarter of those were measured as diffusivities, which we multiplied by our own heat capacities. For 19 oxide and nitride films the median was 0.8 too, but that range was 0.5 to 1.6, and it predicted the changes between one laboratory's films no better than assuming none. In–Zn and In–Ga–Zn oxides read 0.45 to 0.75, and no oxide of Hf or Zr could be checked. Other temperatures are nearly unchecked, and the cold values can be much lower still, as Si₃N₄'s was at 100 K.", "numerical_tests": "In tests on three to fourteen oxide cells each, other k-points, a higher cutoff or HSE06 moved the value at 300 K by under 2%. Twice the atoms moved Al₂O₃'s by 2%, and SiO₂'s by −1 ± 8%. VASP's force constants, with our own sum, agreed within 3% in two cells.", "cautions": ["Some of these results are doubtful; see the notes after them."], "at_300_k_w_per_m_k": 1.16, "its_standard_error_over_the_cells": 0.02, "by_cell_at_300_k_w_per_m_k": {"1": 1.24, "2": 1.19, "3": 1.17, "4": 1.08, "5": 1.15, "6": 1.11}, "thermal_diffusivity_at_300_k_mm2_per_s": 0.561, "by_temperature_w_per_m_k": {"100 K": 0.428, "150 K": 0.685, "200 K": 0.887, "250 K": 1.04, "300 K": 1.16, "400 K": 1.32, "500 K": 1.41, "600 K": 1.48}, "notes_on_the_results": {"cautions": ["In cells 2, 3, 4 and 6, halving or doubling the Gaussian changes the value at 100 K by 10 to 14%."]}}, "minimum_thermal_conductivity": {"method": "Cahill and Pohl's formula, for comparison, with the speeds of sound from Voigt's averages of VASP's r²SCAN+rVV10 elastic constants. For those a learned potential proposed how the ions follow a strain.", "known_error": "For about 75 oxides and nitrides, the value at 300 K was a median 1.0 times the measured one, and 0.7 to 1.6 for eight in ten. Such cells' Young's moduli average about a fifth under the measured ones, so the speeds are probably a tenth low.", "longitudinal_and_transverse_speeds_km_per_s": [8.68, 4.96], "at_300_k_w_per_m_k": 1.5, "at_high_temperature_w_per_m_k": 2.0}, "thermodynamics": {"method": "Our harmonic sums over the same r²SCAN+rVV10 modes of our DFT code, at constant volume.", "known_error": "They weren't checked against measurements. They leave out anharmonicity, expansion, the glass transition and the configurational entropy.", "heat_capacity_j_per_g_k": {"100 K": 0.17, "150 K": 0.306, "200 K": 0.432, "250 K": 0.541, "300 K": 0.633, "400 K": 0.771, "500 K": 0.861, "600 K": 0.922}, "vibrational_entropy_at_300_k_j_per_k_and_mole_of_atoms": 11.3, "zero_point_energy_mev_per_atom": 106.0}, "vibrations": {"method": "Our sums over the same harmonic r²SCAN+rVV10 modes and Allen–Feldman diffusivities of our DFT code, with the cells pooled. A participation ratio is 1 where all atoms share a mode's energy equally.", "known_error": "They weren't checked against measurements. In four cells of various glasses, VASP's wavenumbers agreed within about 5 cm⁻¹ (root mean square). So small a cell describes the lowest band poorly, and overstates a localised mode's participation ratio.", "columns": ["per cent of the modes", "their mean diffusivity in mm²/s", "per cent of the conductivity at 300 K", "their mean participation ratio at Γ", "per cent of the infrared intensity at Γ, by the Born charges of every cell"], "by_wavenumber_per_cm": {"0 to 100": [1.8, 1.541, 8.4, 0.13, 0.2], "100 to 200": [8.8, 0.75, 19.6, 0.31, 0.9], "200 to 300": [11.9, 0.669, 21.9, 0.46, 1.8], "300 to 400": [13.2, 0.596, 19.4, 0.48, 3.5], "400 to 500": [12.1, 0.509, 13.3, 0.47, 7.5], "500 to 600": [8.7, 0.431, 6.7, 0.42, 7.4], "600 to 700": [8.2, 0.334, 4.0, 0.36, 7.8], "700 to 800": [8.5, 0.244, 2.4, 0.28, 14.3], "800 to 900": [8.3, 0.214, 1.6, 0.23, 22.4], "900 to 1000": [7.9, 0.237, 1.3, 0.21, 18.1], "1000 to 1100": [6.6, 0.263, 0.9, 0.19, 11.2], "1100 to 1200": [3.4, 0.213, 0.3, 0.09, 4.0], "1200 to 1300": [0.6, 0.05, 0.0, 0.04, 0.7], "1300 to 1400": [0.1, 0.021, 0.0, 0.02, 0.3]}}, "dielectric_response": {"method": "Perturbation theory in r²SCAN+rVV10 by our DFT code, on a shifted 2×2×2 mesh, with the ions' part from the harmonic modes at Γ. One soft mode can dominate that part in a cell, so these are medians over every cell.", "known_error": "These weren't themselves checked against measurements. In 356 oxide cells both constants were a median 2% above those of a method in VASP, whose static constant erred by about 25% against measured oxides. That one was 1.6 to 1.8 times too high for five of nine films with much La or Zr, and only 0.4 to 0.6 of the four highest measured constants, those of Nb₂O₅, SrTa₂O₆, LaLuO₃ and a bismuth borate.", "electronic_dielectric_constant": 4.06, "static_dielectric_constant": 9.12, "mean_born_charges_e": {"N": -2.46, "O": -2.09, "Si": 3.33, "Zr": 4.44}}, "run_times": ["r²SCAN+rVV10 relaxation, perturbation theory with a field and Allen–Feldman sums in our DFT code, 6 runs (98 atoms): 325 to 390 s each on 16 vCPUs (AMD EPYC)."]}